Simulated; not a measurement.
{"series": "Guests put into the same voids of amorphous TaC, in which only the guest changes", "guest": "Bi", "host": "amorphous TaC", "what": "One extra Bi atom, put in turn into each cell's roomiest void and the roomiest that lies 4.5 Å or more from that, and the lowest way that was found out of the place in which it comes to rest. That can be the site of a host atom, which it has pushed away. These are single hops, often uphill or with neighbours moving too, and not a path across the film.", "method": "Plane-wave PAW DFT in our DFT code, in neutral cells at the host's own lattice, with a Gaussian smearing of 0.1 eV and no vibrational terms. r²SCAN relaxed the atoms to about 0.025 eV/Å, and ran climbing-image elastic bands to 0.06, at the one k-point (¼, ¼, ¼) and without the program's default test that a top has only one unstable direction. Its energies are single points with a search for lower electronic states, on a shifted 2×2×2 mesh, with a smooth cutoff centred on 510 eV, and are extrapolated to no smearing. PBEsol and RPBE have the same structures, scaled to the host's volume in that functional, with no relaxation or search of their own, so a very low barrier can come out negative. They start from r²SCAN's state, or for a foreign guest from V to Ni afresh, with a moment on it.", "search": "The learned potential PET-MAD-S 1.6 let the guest fall, up to six times, to any lower state that it found within 2 Å or behind a barrier under 0.3 eV. It then pulled it in up to 16 directions until it rested in a well 2 Å or more away, and relaxed up to six of those paths. r²SCAN ran up to four of the lowest. From r²SCAN's start, another learned potential then made bands to up to 32 points around the guest, and r²SCAN ran up to three of the lowest. Where r²SCAN met a lower start, both searches proposed again from there, for up to six rounds in all. r²SCAN's lowest band from the last start that moves the guest 1.8 Å or more is given, with any that ends in a well preferred. In 1 of the voids a like guest's result pointed to a much lower path or site, so its path, or its whole structure with this guest in its place, was tried too, with more rounds from any lower start. ", "definitions": "The solution energy is the cell's with the guest, less the host's and that of an atom of the guest's element. Where the host relaxed to a lower state once the guest was taken out, that state is the reference (host_settled_by_eV). The barrier is the path's top over its start, and the top over the element is the sum of those two. Any settling of the glass along the path counts in its top and end. An element's reference is its crystal, relaxed in each functional: rhombohedral Bi. A rate is (kT/h) exp(−barrier/kT), with that prefactor assumed, for a guest that is already at the start. It ignores the hop back, and so is no rate of diffusion. Neighbours lie within 0.45 Å of the sum of the two covalent radii. Charges and volumes are Bader's, and are null where the program warned of unstable basins at or beside the guest, and for Be, whose charges proved erratic. Moments are Hirshfeld's, and in a host that is otherwise no magnet a small one on the cell alone may be an artefact. atoms_near lists those within 3.6 Å of the guest, by their x, y and z from it in Å. band is at the one k-point, and gives each image's distance of the guest from its start in Å, and its energy in eV. Of the other bands, an unfinished one was usually stopped as too high, so its top is no saddle, and one to no well ends under 0.05 eV below its top. band's_warnings are the program's own codes. estimated_change_at_a_relaxed_volume_eV comes from the pressures and the bulk modulus, and isn't included in any value.", "lab_check": "This missed its check. It rests on three loose measurements of Cu's activation energy, with a mark of 25% on average. The last probably includes the energy of solution, and our mean top over the element is 58% under it. We found no value that we could use for amorphous Ta–N, Ta–Si–N, Ti–Si–N, W–N or a carbide. In 32 scored cases in metallic glasses the same barrier was on average 53% off, and too low in all. So these single hops' barriers and rates shouldn't be taken for those of long-range diffusion. No solution energy was checked.", "known_errors": "Sites differ, so in nitrides and carbides a case's mean solution energy has a standard error of about 0.24 eV (34% of its typical size), and its mean barrier one of 0.23 eV (18%). In other hosts those are 0.16 eV (26%) and 0.18 eV (16%). A missed path leaves a barrier too high, and a missed site leaves a solution energy too high and usually its barrier too low. A settling of the glass that no run exposed counts as binding, and leaves a solution energy too low. The later rounds of the search lowered the first round's top by over 0.1 eV in 161 of 791 voids. In 5% of hops the motion across the top is chiefly the host's, so the barrier of the guest's own step may differ. In 15 cases, a search twice as hard from another seed moved 90 solution energies by a mean of 0.24 eV (31% of their mean size): 22 down and 14 up by over 0.1 eV, and at worst by 2.0. It moved 88 barriers by a mean of 0.29 eV (22% of their mean size): 22 down and 24 up by over 0.1 eV, and at worst by 2.5. It moved those 15 cases' mean barriers by a mean of 0.16 eV (12% of their mean size). Going from the one k-point to the mesh moved 1309 barriers of voids and vacancies by a mean of 0.05 eV (5% of their mean size), and a 3×3×3 mesh then moved 16 voids' barriers by a mean of 0.02 eV (1% of their mean size). VASP's r²SCAN, on the same structures, differed from 23 barriers by a mean of 0.005 eV (0.5% of their mean size). The test of a top's order left 13 voids' barriers unchanged, 12 of them in metallic glasses. Three more, in trial cells of nitrides, gave no comparison, as the repeat found a lower start. No larger cell was tried.", "the_host": {"cells": "3 periodic cells with no surface, chosen from four or five for a low energy and no strong Bragg peak, though so small a cell can be partly ordered or demixed. Learned potentials quenched them from the melt (NEP89, under 1 GPa, at about 800 K/ps; PET-MAD-S 1.6 at about 400 K/ps). The learned PET-MAD-S 1.6 annealed each briefly and kept whichever of 440 or more local disturbances, swaps of unlike atoms among them, lowered it, and r²SCAN relaxed it to about zero stress. Such a glass can still settle further, and a deposited film can be more porous, less pure or crystalline.", "atoms_in_a_cell": {"C": 56, "Ta": 56}, "in_r²SCAN_without_spin": {"density_g_cm3": 13.17, "one_cell's_rough_bulk_modulus_GPa": 240, "states_at_the_Fermi_level_per_eV_and_atom": 0.29, "mean_Bader_charges_e": {"C": -1.66, "Ta": 1.66}}}, "over_the_voids": {"solution_energy_eV": {"count": 6, "mean": {"r²SCAN": 2.39, "PBEsol": 1.69, "RPBE": 2.29}, "r²SCAN's_range": [0.95], "r²SCAN's_standard_error": 0.51, "methods'_agreement_beyond_0.05_eV": {"on_each_member's_sign": {"agree": 6, "disagree": 0}, "on_each_pair's_order": {"agree": 15, "disagree": 0}}}, "barrier_eV": {"count": 5, "mean": {"r²SCAN": 2.55, "PBEsol": 2.71, "RPBE": 2.44}, "r²SCAN's_range": [1.5, 4.84], "r²SCAN's_standard_error": 0.67, "methods'_agreement_beyond_0.05_eV": {"on_each_member's_sign": {"agree": 5, "disagree": 0}, "on_each_pair's_order": {"agree": 9, "disagree": 0, "too_close_to_tell": 1}}}, "top_over_the_element_eV": {"count": 5, "mean": {"r²SCAN": 4.72, "PBEsol": 4.2, "RPBE": 4.54}, "r²SCAN's_range": [2.67], "r²SCAN's_standard_error": 0.84, "methods'_agreement_beyond_0.05_eV": {"on_each_member's_sign": {"agree": 5, "disagree": 0}, "on_each_pair's_order": {"agree": 10, "disagree": 0}}}}, "voids": [{"cell": 1, "doubts": ["Some of these results are doubtful; see the notes after them."], "solution_energy_eV": {"r²SCAN": 1.97, "PBEsol": 1.45, "RPBE": 2.01}, "barrier_eV": {"r²SCAN": 1.62, "PBEsol": 1.91, "RPBE": 1.59}, "top_over_the_element_eV": {"r²SCAN": 3.59, "PBEsol": 3.36, "RPBE": 3.6}, "end_over_start_eV": {"r²SCAN": 0.52, "PBEsol": 0.82, "RPBE": 0.62}, "log10_of_the_hop's_rate_per_s": {"100 °C": {"r²SCAN": -9.0, "PBEsol": -12.9, "RPBE": -8.6, "spread": 4.3}, "400 °C": {"r²SCAN": 1.0, "PBEsol": -1.2, "RPBE": 1.2, "spread": 2.4}}, "host_settled_by_eV": {"r²SCAN": 0.8}, "in_r²SCAN": {"start's_distance_from_the_void_Å": 0.2, "at_the_start": {"neighbours": {"Ta": {"count": 8, "shortest_Å": 2.75, "mean_Å": 3.01}}, "charge_e": -0.45, "volume_Å³": 24.2, "moment_μB": 0.0, "atoms_near": "C 2.52 -0.81 -0.77; Ta -1.03 -2.55 0.21; C -0.72 -1.38 2.31; Ta -1.57 1.26 -1.93; Ta 2.64 1.11 0.42; Ta -2.57 -0.27 1.36; Ta 1.69 0.37 -2.37; C 1.14 2.09 1.77; Ta 1.15 0.11 2.78; C 1.78 2.21 -1.12; Ta -0.59 -1.53 -2.86; C -3.29 0.95 -0.31; Ta 0.42 3.45 0.20; C 0.00 -3.18 -1.52"}, "host_atoms_displaced_over_1_Å_at_the_start": {"C": 2}, "rise_in_the_cell's_pressure_on_insertion_GPa": 2.76, "estimated_change_at_a_relaxed_volume_eV": {"solution_energy": -0.23, "barrier": -0.25}, "at_the_top": {"neighbours": {"C": {"count": 1, "shortest_Å": 2.69, "mean_Å": 2.69}, "Ta": {"count": 8, "shortest_Å": 2.64, "mean_Å": 3.03}}, "charge_e": -0.5, "volume_Å³": 25.0, "moment_μB": 0.0, "atoms_near": "Ta -1.05 -2.42 -0.11; C 0.32 2.67 0.04; Ta 1.48 1.16 1.95; Ta -1.10 2.08 -1.45; C -1.97 -1.11 -1.65; Ta 2.03 1.89 -1.11; C 2.90 0.47 0.55; Ta -0.03 -0.38 -3.03; Ta -2.30 -0.14 2.08; C 0.98 -2.81 0.98; C 0.54 1.62 -2.74; Ta 2.75 -1.54 1.51; Ta 0.25 -2.02 2.86; C -1.74 -2.38 1.96"}, "moving_most_across_the_top": "the guest", "at_the_end": {"neighbours": {"C": {"count": 1, "shortest_Å": 2.6, "mean_Å": 2.6}, "Ta": {"count": 6, "shortest_Å": 2.66, "mean_Å": 2.92}}, "charge_e": -0.25, "volume_Å³": 24.5, "moment_μB": 0.0}, "jump_Å": 3.98, "neighbours_left_behind": 7, "other_atoms_that_moved_over_1_Å": ["Ta 1.4", "C 1.1"], "band": [[0.0, 0.0], [0.8, 0.5], [1.4, 0.84], [2.6, 1.63], [3.4, 1.53], [3.7, 1.06], [4.0, 0.61]], "other_bands'_tops_eV": ["2.15 (unfinished)", "6.71 (unfinished)"], "moved_with_spin": false, "rise_in_the_cell's_pressure_from_start_to_top_GPa": 1.57}, "notes_on_the_results": {"doubts": ["The host settled by 0.8 eV around this guest, so its cell is no longer quite the one that other guests met."]}}, {"cell": 1, "doubts": ["Some of these results are doubtful; see the notes after them."], "solution_energy_eV": {"PBEsol": 0.59, "RPBE": 1.19}, "barrier_eV": {"r²SCAN": 1.5, "PBEsol": 1.41, "RPBE": 1.31}, "top_over_the_element_eV": {"r²SCAN": 2.67, "PBEsol": 2.0, "RPBE": 2.5}, "end_over_start_eV": {"r²SCAN": 1.31, "PBEsol": 1.18, "RPBE": 1.2}, "log10_of_the_hop's_rate_per_s": {"100 °C": {"r²SCAN": -7.4, "PBEsol": -6.2, "RPBE": -4.8, "spread": 2.6}, "400 °C": {"r²SCAN": 1.9, "PBEsol": 2.6, "RPBE": 3.4, "spread": 1.5}}, "host_settled_by_eV": {"r²SCAN": 1.61}, "in_r²SCAN": {"start's_distance_from_the_void_Å": 0.2, "at_the_start": {"neighbours": {"C": {"count": 1, "shortest_Å": 2.66, "mean_Å": 2.66}, "Ta": {"count": 9, "shortest_Å": 2.74, "mean_Å": 3.07}}, "charge_e": -0.2, "volume_Å³": 23.1, "moment_μB": 0.0}, "host_atoms_displaced_over_1_Å_at_the_start": {"C": 4, "Ta": 1}, "rise_in_the_cell's_pressure_on_insertion_GPa": 2.09, "estimated_change_at_a_relaxed_volume_eV": {"solution_energy": -0.05, "barrier": -0.04}, "at_the_top": {"neighbours": {"C": {"count": 2, "shortest_Å": 2.29, "mean_Å": 2.37}, "Ta": {"count": 9, "shortest_Å": 2.88, "mean_Å": 3.24}}, "charge_e": 0.23, "volume_Å³": 24.0, "moment_μB": 0.0, "atoms_near": "C 1.80 0.36 1.37; C -2.32 0.48 -0.66; C 2.06 0.73 -1.58; Ta -1.41 -0.09 -2.50; Ta -2.37 -1.62 0.21; Ta -0.30 0.52 2.87; Ta 2.98 -0.67 -0.14; Ta 2.32 2.20 0.01; C -2.37 -0.76 2.15; Ta -3.10 1.15 1.22; Ta 1.96 -1.34 2.63; Ta 1.69 -0.95 -2.97"}, "moving_most_across_the_top": "the guest", "at_the_end": {"neighbours": {"C": {"count": 3, "shortest_Å": 2.35, "mean_Å": 2.47}, "Ta": {"count": 9, "shortest_Å": 2.83, "mean_Å": 3.1}}, "charge_e": 0.11, "volume_Å³": 22.3, "moment_μB": 0.0}, "jump_Å": 2.53, "neighbours_left_behind": 7, "other_atoms_that_moved_over_1_Å": [], "band": [[0.0, 0.0], [0.1, 0.2], [0.1, 0.26], [0.5, 0.44], [1.0, 1.16], [1.7, 1.45], [2.5, 1.18], [2.5, 1.32]], "band's_warnings": ["neb_end_point"], "other_bands'_tops_eV": ["1.45", "1.75", "4.45 (unfinished)"], "moved_with_spin": false, "rise_in_the_cell's_pressure_from_start_to_top_GPa": 0.62}, "notes_on_the_results": {"doubts": ["The host settled by 1.6 eV around this guest, so its cell is no longer quite the one that other guests met."]}}, {"cell": 2, "took_the_site_of_a_host_atom": "Ta", "no_barrier": "The search confirmed no path to another well. That sets no bound on its barrier.", "solution_energy_eV": {"r²SCAN": 3.48, "PBEsol": 2.67, "RPBE": 3.24}, "in_r²SCAN": {"start's_distance_from_the_void_Å": 3.2, "at_the_start": {"neighbours": {"C": {"count": 1, "shortest_Å": 2.54, "mean_Å": 2.54}, "Ta": {"count": 7, "shortest_Å": 2.79, "mean_Å": 3.08}}, "charge_e": -0.05, "volume_Å³": 24.2, "moment_μB": 0.0, "atoms_near": "C 2.40 -0.82 0.14; C 1.46 1.71 1.59; Ta -0.82 2.32 1.32; Ta -1.67 -1.54 -1.65; Ta -2.11 1.52 -1.23; C 0.30 -2.67 -1.27; Ta 2.44 0.06 -1.82; Ta -0.17 0.91 -3.08; C -0.26 -0.22 3.26; C 0.45 -2.71 1.87; Ta 1.81 -2.79 0.33; C 2.80 -1.01 1.53; C 2.67 1.90 0.92; C 1.69 2.03 -2.23; Ta -1.04 -3.29 0.39; C -2.84 1.53 1.58"}, "host_atoms_displaced_over_1_Å_at_the_start": {"C": 4, "Ta": 1}, "rise_in_the_cell's_pressure_on_insertion_GPa": 4.27, "estimated_change_at_a_relaxed_volume_eV": {"solution_energy": -0.31}}}, {"cell": 2, "barrier_eV": {"PBEsol": 3.73, "RPBE": 3.2}, "end_over_start_eV": {"PBEsol": 3.56, "RPBE": 3.07}, "log10_of_the_hop's_rate_per_s": {"100 °C": {"r²SCAN": -31.7, "PBEsol": -37.5, "RPBE": -30.4, "spread": 7.1}, "400 °C": {"r²SCAN": -11.6, "PBEsol": -14.8, "RPBE": -10.8, "spread": 4.0}}, "in_r²SCAN": {"start's_distance_from_the_void_Å": 2.5, "at_the_start": {"neighbours": {"C": {"count": 1, "shortest_Å": 2.48, "mean_Å": 2.48}, "Ta": {"count": 9, "shortest_Å": 2.72, "mean_Å": 3.01}}, "charge_e": -0.5, "volume_Å³": 24.3, "moment_μB": 0.0, "atoms_near": "C 0.70 2.03 1.25; Ta -0.99 -0.94 -2.35; Ta -2.82 0.45 0.15; C 2.64 -1.00 0.49; Ta 2.45 1.53 0.14; Ta -1.33 -1.62 2.06; Ta -1.08 2.83 0.15; Ta 1.70 -0.77 2.42; Ta 1.44 -2.71 -0.15; C 0.79 -2.19 -2.10; Ta -0.60 1.28 2.86; Ta 1.20 1.23 -2.83; C 0.67 -2.56 2.02; C -2.28 2.16 1.72"}, "host_atoms_displaced_over_1_Å_at_the_start": {"C": 3}, "rise_in_the_cell's_pressure_on_insertion_GPa": 4.35, "estimated_change_at_a_relaxed_volume_eV": {"solution_energy": -0.33, "barrier": -0.25}, "at_the_top": {"neighbours": {"C": {"count": 3, "shortest_Å": 2.37, "mean_Å": 2.5}, "Ta": {"count": 9, "shortest_Å": 2.66, "mean_Å": 3.08}}, "charge_e": 0.09, "volume_Å³": 20.6, "moment_μB": 0.0, "atoms_near": "C -1.41 -1.89 0.22; C 1.67 -0.39 1.74; Ta -2.31 -0.42 -1.24; C 1.28 0.11 -2.35; Ta -0.05 1.81 -1.98; Ta 0.44 -2.40 1.16; Ta 1.45 2.02 1.20; C 2.79 -0.12 0.90; C -0.34 2.22 2.21; Ta -2.08 -1.25 2.15; Ta 2.96 0.86 -1.18; Ta 2.09 -1.85 -1.92; Ta -0.40 -0.95 -3.33; Ta 0.58 -0.35 3.46; C -1.61 0.95 -3.08"}, "moving_most_across_the_top": "the guest", "at_the_end": {"neighbours": {"C": {"count": 3, "shortest_Å": 2.41, "mean_Å": 2.41}, "Ta": {"count": 7, "shortest_Å": 2.67, "mean_Å": 2.85}}, "charge_e": 0.05, "volume_Å³": 19.9, "moment_μB": 0.0}, "jump_Å": 2.07, "neighbours_left_behind": 6, "other_atoms_that_moved_over_1_Å": ["C 1.8"], "band": [[0.0, 0.0], [0.1, 0.09], [0.1, 0.28], [0.3, 1.23], [0.6, 2.02], [1.5, 3.38], [2.1, 3.2]], "other_bands'_tops_eV": ["4.89 (unfinished)", "5.57 (unfinished)"], "moved_with_spin": false, "rise_in_the_cell's_pressure_from_start_to_top_GPa": 1.44}}, {"cell": 3, "solution_energy_eV": {"r²SCAN": 0.95, "PBEsol": 0.24, "RPBE": 0.94}, "barrier_eV": {"r²SCAN": 4.84, "PBEsol": 4.96, "RPBE": 4.7}, "top_over_the_element_eV": {"r²SCAN": 5.79, "PBEsol": 5.2, "RPBE": 5.64}, "end_over_start_eV": {"r²SCAN": 4.39, "PBEsol": 4.34, "RPBE": 4.27}, "log10_of_the_hop's_rate_per_s": {"100 °C": {"r²SCAN": -52.5, "PBEsol": -54.1, "RPBE": -50.6, "spread": 3.5}, "400 °C": {"r²SCAN": -23.1, "PBEsol": -24.0, "RPBE": -22.0, "spread": 2.0}}, "host_settled_by_eV": {"r²SCAN": 0.2}, "in_r²SCAN": {"start's_distance_from_the_void_Å": 0.7, "at_the_start": {"neighbours": {"C": {"count": 1, "shortest_Å": 2.45, "mean_Å": 2.45}, "Ta": {"count": 9, "shortest_Å": 2.94, "mean_Å": 3.26}}, "charge_e": 0.13, "volume_Å³": 24.6, "moment_μB": 0.0, "atoms_near": "C 2.39 0.47 -0.29; C -1.77 2.05 0.49; Ta -0.66 0.87 -2.73; Ta -1.20 -1.95 -1.86; C 1.48 -1.64 1.98; Ta -0.17 2.28 1.94; C -0.70 0.45 2.93; Ta 2.23 -0.67 -2.15; C 0.49 -1.08 -3.13; Ta 1.19 -3.10 0.43; C 1.08 3.16 0.31; Ta 2.00 2.15 -1.64; Ta -0.62 3.30 -0.98; C -1.50 -0.65 3.10; Ta -2.73 0.83 2.08; Ta 3.30 -1.04 0.98"}, "host_atoms_displaced_over_1_Å_at_the_start": {"C": 4, "Ta": 3}, "rise_in_the_cell's_pressure_on_insertion_GPa": 1.95, "estimated_change_at_a_relaxed_volume_eV": {"solution_energy": -0.19, "barrier": -0.53}, "at_the_top": {"neighbours": {"Ta": {"count": 6, "shortest_Å": 2.47, "mean_Å": 2.93}}, "charge_e": -0.61, "volume_Å³": 28.2, "moment_μB": 0.0, "atoms_near": "Ta 2.42 0.47 -0.17; Ta -2.26 -1.12 0.01; Ta -1.50 2.31 -0.02; C 0.09 -2.81 0.42; C -2.75 0.92 -0.99; C 2.28 1.59 1.61; C -2.06 1.03 -2.26; C 0.57 -2.17 -2.36; Ta -1.03 -0.85 -3.00; Ta 1.06 -2.09 2.31; Ta 1.97 -2.56 -0.62; C 2.75 -1.50 1.19"}, "moving_most_across_the_top": "the guest", "at_the_end": {"neighbours": {"Ta": {"count": 8, "shortest_Å": 2.51, "mean_Å": 3.0}}, "charge_e": -0.69, "volume_Å³": 26.0, "moment_μB": 0.0}, "jump_Å": 3.16, "neighbours_left_behind": 7, "other_atoms_that_moved_over_1_Å": ["C 2.8", "C 1.4", "C 1.2", "Ta 1.1", "C 1.1"], "band": [[0.0, 0.0], [0.1, 0.2], [0.2, 0.0], [0.1, 1.36], [0.1, 1.17], [0.3, 1.15], [0.4, 1.57], [1.1, 2.93], [2.1, 4.66], [3.0, 4.34], [3.2, 4.4]], "band's_warnings": ["neb_end_point"], "moved_with_spin": false, "rise_in_the_cell's_pressure_from_start_to_top_GPa": 2.84}}, {"cell": 3, "took_the_site_of_a_host_atom": "C", "solution_energy_eV": {"r²SCAN": 2.66, "PBEsol": 2.07, "RPBE": 2.65}, "barrier_eV": {"r²SCAN": 1.5, "PBEsol": 1.53, "RPBE": 1.39}, "top_over_the_element_eV": {"r²SCAN": 4.16, "PBEsol": 3.6, "RPBE": 4.04}, "end_over_start_eV": {"r²SCAN": 1.35, "PBEsol": 1.4, "RPBE": 1.26}, "log10_of_the_hop's_rate_per_s": {"100 °C": {"r²SCAN": -7.3, "PBEsol": -7.8, "RPBE": -5.9, "spread": 1.9}, "400 °C": {"r²SCAN": 1.9, "PBEsol": 1.7, "RPBE": 2.7, "spread": 1.0}}, "in_r²SCAN": {"start's_distance_from_the_void_Å": 1.2, "at_the_start": {"neighbours": {"C": {"count": 1, "shortest_Å": 2.49, "mean_Å": 2.49}, "Ta": {"count": 8, "shortest_Å": 2.77, "mean_Å": 3.05}}, "charge_e": -0.24, "volume_Å³": 23.2, "moment_μB": 0.0, "atoms_near": "C 2.41 -0.56 -0.30; C -0.82 -2.52 0.53; C 2.33 0.34 -1.41; Ta -2.28 1.56 0.22; Ta 1.47 -2.33 0.68; Ta -1.62 -1.18 2.19; Ta -0.79 -0.01 -2.88; Ta 1.14 2.05 -1.87; Ta 0.66 2.81 1.03; C -0.60 3.01 -0.75; Ta -2.60 -1.67 -0.86; C -3.16 -0.41 0.80; C 1.88 1.57 2.20; C -1.19 2.48 2.04; C -0.27 -2.98 1.88; Ta 0.09 1.07 3.37"}, "host_atoms_displaced_over_1_Å_at_the_start": {"C": 3}, "rise_in_the_cell's_pressure_on_insertion_GPa": 2.97, "estimated_change_at_a_relaxed_volume_eV": {"solution_energy": -0.17, "barrier": -0.15}, "at_the_top": {"neighbours": {"C": {"count": 1, "shortest_Å": 2.53, "mean_Å": 2.53}, "Ta": {"count": 7, "shortest_Å": 2.77, "mean_Å": 2.97}}, "charge_e": -0.28, "volume_Å³": 24.4, "moment_μB": 0.0}, "moving_most_across_the_top": "Ta, 2.9 Å from the guest", "at_the_end": {"neighbours": {"C": {"count": 1, "shortest_Å": 2.59, "mean_Å": 2.59}, "Ta": {"count": 7, "shortest_Å": 2.84, "mean_Å": 3.15}}, "charge_e": 0.07, "volume_Å³": 24.6, "moment_μB": 0.0}, "jump_Å": 2.53, "neighbours_left_behind": 6, "other_atoms_that_moved_over_1_Å": ["Ta 2.0", "C 1.5", "Ta 1.2"], "band": [[0.0, 0.0], [0.1, -0.04], [0.2, 0.17], [0.2, 0.57], [0.1, 1.23], [0.2, 1.58], [0.5, 1.47], [1.0, 1.21], [1.7, 1.21], [2.2, 1.55], [2.5, 1.46]], "band's_warnings": ["neb_end_point"], "other_bands'_tops_eV": ["2.72 (unfinished)", "3.13 (unfinished)"], "moved_with_spin": false, "rise_in_the_cell's_pressure_from_start_to_top_GPa": 1.12}}], "run_times": ["a search for paths on the learned potential PET-MAD-S 1.6 (113 atoms): 5,122 s on 16 vCPUs (AMD EPYC).", "r²SCAN relaxations and elastic bands in our DFT code, for a guest in a void, 15 runs (113 atoms): 13 to 97 s each on one H100.", "searches for saddles and their ends with a learned potential, and not DFT, 7 runs (113 atoms): 20 to 81 s each on one shared H100.", "searches for lower electronic states, and single points in r²SCAN, PBEsol and RPBE, in our DFT code, 10 runs (112 to 113 atoms): 33 to 105 s each on one H100.", "a search for paths on the learned potential PET-MAD-S 1.6, 4 runs (113 atoms): 556 to 3,155 s each on 4 vCPUs (AMD EPYC, AMD EPYC 9755, Intel Xeon).", "r²SCAN relaxation of an element's crystal in our DFT code (2 atoms): 18 s on 8 vCPUs (AMD EPYC).", "PBEsol relaxation of an element's crystal in our DFT code (2 atoms): 12 s on 8 vCPUs (AMD EPYC).", "RPBE relaxation of an element's crystal in our DFT code (2 atoms): 13 s on 8 vCPUs (AMD EPYC).", "searches for lower electronic states, and single points in r²SCAN, PBEsol and RPBE, in our DFT code, 2 runs (112 atoms): 33 to 38 s each on one H200."]}